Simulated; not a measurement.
{"material": "anatase TiO₂ with 1 Mg for Ti and 1 O vacancy in 12 formula units, in the lowest arrangement found, stress-free", "wanted": "its permittivity, soft modes and gap, as a capacitor's dielectric", "series": ["anatase TiO₂ with n times 1 Mg for Ti and 1 O vacancy, in the lowest arrangement found, stress-free: the share changes", "anatase TiO₂ with 1 M for Ti and 1 O vacancy in 12 formula units, in the lowest arrangement found, stress-free: M changes"], "method": "Plane-wave PAW DFT in VASP 6.6.1 (a patched build, r10), at 0 K and without spin, in a neutral periodic cell, Ti₁₁MgO₂₃. It has a cutoff of 600 eV, mostly the GW potentials, a correction for Pulay stress, and 16 k-points, moved a quarter of a step off Γ. The learned potential PET-MAD relaxed all 16 distinct arrangements of the added and missing atoms. It then searched for distortions from 190 shaken starts, and PBEsol relaxed its lowest 4 minima and went on from the lowest. The arrangements had two searches, of which the second and longer favoured symmetric ones, and replaced the first only if PBEsol put it 3 meV per formula unit lower. Each functional relaxed the atoms and the lattice itself, and went on downhill wherever a vibration at Γ was unstable, alone or with a strain, whose stiffness was taken from the learned potential. So only distortions with this cell's period were tried. Force constants are by central differences: along all 102 directions in PBEsol, and along the soft and polar ones (19 in r²SCAN+rVV10 and 28 in the LDA) in the others, with PBEsol's between the rest. Optical permittivities and Born charges are by perturbation theory, which VASP doesn't have for meta-GGAs. So each permittivity that is labelled r²SCAN+rVV10 has that functional's structure and forces, but PBEsol's optical part and Born charges on that structure. For fields of 1 MV/cm, the atoms are relaxed at fixed strain under the field's forces on their zero-field Born charges, with the symmetry that the field leaves. Gaps are on a finer mesh through Γ. A hybrid's is for the r²SCAN+rVV10 structure, as PBEsol's gap there plus the hybrid's change from it on a coarse mesh. The dielectric-dependent hybrid is PBE0 with its share of exact exchange set to 1 over PBEsol's mean optical permittivity there.", "definitions": "Permittivities are relative and at fixed strain, for one domain with classical ions at 0 K, and have no part from moving walls, hopping defects or carriers. a, b and c are the conventional axes of the ideal anatase structure, as this cell deforms them. Where it shears them, values along a, b and c are along the three perpendicular directions that lie nearest to them. A mean is a third of the trace. A numerical range is for every force constant being 0.1 eV/Å² stiffer or softer, and a permittivity is given as over a value where a direction that carries a dipole is too flat to resolve. The permittivity between two fields is the change in electric displacement over the change in field, each applied to the relaxed cell. An axis's soft mode is the lowest transverse vibration that gives at least a tenth of the ions' permittivity along it, or else the one that gives most. Where several give about a tenth, a slight change in the forces can change which that is. A negative frequency is an imaginary one. A polar distortion is one that allows a polarisation which the ions on their ideal sites wouldn't, and may be only a dopant's off-centring. Shifts are from the nearest ideal sites, less the anions' mean shift. Their polarisation has no part from the electrons, and includes that of the atoms that move around a dopant or vacancy, which isn't ferroelectricity. Space groups hold within 0.012 Å, and coordinations are Hoppe's effective ones. A cell's framework is the bonds of the cations on Ti's sites, up to 1.3 times each one's mean length. The cell counts as its phase while it keeps most of the ideal framework's bonds, gains few others, and keeps roughly its shape, so it may be tilted, distorted, or rebuilt around a dopant.", "known_errors": ["Against measurements, where the first method is judged by marks that were set beforehand. In these checks alone, a cell with any polar distortion counts as having a 1/ε of 0, since none of the measured crystals is ferroelectric.", "1/ε of rutile, anatase, SnO₂ and GeO₂ at room temperature, in r²SCAN+rVV10, PBEsol and the LDA: 7 values are off by a mean 27%, 31% and 21%, or with signs −23%, −31% and −19% (mark 20%). That misses.", "1/ε of rutile, titanates and BaZrO₃ under 50 K, in r²SCAN+rVV10, PBEsol and the LDA: 6 values are off by a mean 32%, 49% and 31%, or with signs −27%, −49% and −2.7% (mark 20%). That misses.", "1/ε between undoped oxides or their axes, in r²SCAN+rVV10, PBEsol and the LDA: 20 changes are off by 23%, 24% and 26% of their mean size (mark 50%); the sign is right in 20, 20 and 20 of 20 (mark 80%). That passes. Scored again afterwards, with each polar cell's own permittivity: 20 changes are off by 24%, 26% and 26% of their mean size; the sign is right in 20, 19 and 20 of 20.", "1/ε with doping or alloying, in rutile, perovskites and MgO, where Al in rutile has only a sign, in r²SCAN+rVV10, PBEsol and the LDA: 7 changes are off by 132%, 122% and 136% of their mean size (mark 50%); the sign is right in 8, 5 and 7 of 10 (mark 80%). That misses. Scored again afterwards, with each polar cell's own permittivity: 7 changes are off by 62%, 72% and 63% of their mean size; the sign is right in 8, 6 and 7 of 10.", "SrTiO₃'s permittivity between ±1 MV/cm at room temperature, from a fit that is probably extrapolated, and which of two directions in rutile a field lowers more, in r²SCAN+rVV10, PBEsol and the LDA: 1 value is off by 39%, 54% and 17%, or with signs 39%, 54% and 17% (mark 30%); the sign is right in 1, 1 and 1 of 1 (mark 100%). That misses.", "Undoped oxides' soft modes at room temperature, in r²SCAN+rVV10, PBEsol and the LDA: 11 values are off by a mean 17%, 27% and 15%, or with signs −14%, −27% and −9% (mark 15%). That misses.", "Undoped oxides' lattice constants at room temperature, in r²SCAN+rVV10, PBEsol and the LDA: 12 values are off by a mean 0.2%, 0.3% and 1.2%, or with signs −0.2%, −0.3% and −1.2% (mark 0.5%). That passes.", "Undoped oxides' optical permittivity, which for the first method is PBEsol's on its structure, in r²SCAN+rVV10, PBEsol and the LDA: 7 values are off by a mean 15%, 16% and 15%, or with signs 15%, 16% and 15% (mark 10%). That misses.", "Undoped oxides' gaps, mostly optical ones, in HSE06, the dielectric-dependent hybrid, r²SCAN+rVV10, PBEsol and the LDA: 18 values are off by a mean 8%, 6%, 29%, 42% and 40%, or with signs −2.6%, 3.0%, −29%, −42% and −40% (mark 10%); 11 changes are off by 38%, 20%, 38%, 48% and 43% of their mean size (mark 50%); the sign is right in 10, 11, 10, 9 and 10 of 11 (mark 80%). That passes.", "A ferroelectric cell's permittivity is that of one frozen domain. So a dopant or strain that makes it more polar can lower it here, and yet raise it at room temperature, by bringing the Curie point nearer. No such permittivity has a check against measurements.", "A finer k-mesh moved a soft mode's force constant by up to 0.1 eV/Å² in rutile, anatase and SrTiO₃, which is about 3% of a permittivity of 100, and 30% of one of 1,000. Equivalent axes can differ by as much. Four cases were repeated whole on finer meshes, which moved their gaps by under 1%.", "In the first 63 repeats in Quantum ESPRESSO, with other potentials, PBEsol's 1/ε differed by a median 3%. Soft crystals differed more: KTaO₃'s permittivity was about 330 here and 2,500 there, and BaO's 109 and 75.", "A doped cell is one arrangement, and not an average over them. So the arrangement, and the cell's shape, can decide the sign of a change, and of a trend with the share.", "The learned potential slightly favours polar forms. Of the first 135 cells that were searched again from another seed, two ended lower, by 1 and 4 meV per formula unit. "], "static_permittivity_along_a_b_c": {"r²SCAN+rVV10": [41.9, 40.9, 22.8], "PBEsol": [45.5, 45.1, 24.1], "LDA": [38.5, 36.9, 22.4]}, "mean_static_permittivity": {"r²SCAN+rVV10": 35.2, "PBEsol": 38.2, "LDA": 32.6}, "optical_permittivity_along_a_b_c": {"PBEsol on the r²SCAN+rVV10 structure": [6.18, 5.75, 5.68], "PBEsol": [6.17, 5.73, 5.67], "LDA": [6.21, 5.79, 5.7]}, "along a (the most polarisable axis in PBEsol)": {"static_permittivity's_numerical_range": {"r²SCAN+rVV10": [41.3, 42.4], "PBEsol": [44.8, 46.3], "LDA": [38.1, 39.0]}, "permittivity_between_fields_of_±1_MV_per_cm": {"r²SCAN+rVV10": 41.8, "PBEsol": 45.2, "LDA": 38.6}, "energy_stored_in_each_field_J_per_cm3": {"r²SCAN+rVV10": [1.84, 1.76], "PBEsol": [2.01, 1.89], "LDA": [1.69, 1.64]}}, "soft_mode_along_a_b_c_per_cm": {"r²SCAN+rVV10": [281, 112, 337], "PBEsol": [271, 109, 326], "LDA": [281, 255, 345]}, "its_share_of_the_ions'_permittivity": {"r²SCAN+rVV10": [0.28, 0.15, 0.18], "PBEsol": [0.31, 0.17, 0.17], "LDA": [0.2, 0.23, 0.15]}, "the_cell's_lowest_and_highest_optical_vibration_per_cm": {"PBEsol": [76, 900]}, "gap_eV": {"r²SCAN+rVV10": 3.0, "PBEsol": 2.59, "LDA": 2.59, "HSE06": 4.16, "dielectric-dependent hybrid": 4.15}, "dielectric-dependent_hybrid's_share_of_exact_exchange": 0.17, "space_group": {"r²SCAN+rVV10": "P1, whose arrangement is itself polar", "PBEsol": "P1, whose arrangement is itself polar", "LDA": "P1, whose arrangement is itself polar"}, "a_b_c_A": {"r²SCAN+rVV10": [3.74, 3.82, 9.741], "PBEsol": [3.737, 3.822, 9.755], "LDA": [3.708, 3.787, 9.67]}, "angles_deg": {"r²SCAN+rVV10": [89.6, 90.1, 90.2], "PBEsol": [89.5, 90.1, 90.1], "LDA": [89.4, 90.1, 90.2]}, "volume_per_formula_unit_A3": {"r²SCAN+rVV10": 34.8, "PBEsol": 34.82, "LDA": 33.95}, "what_explains_them_in_r²SCAN+rVV10": {"by_element": {"Ti": {"mean_bond_A": 1.926, "shortest_bond_A": 1.783, "coordination": 5.6, "largest_shift_A": 0.34, "mean_PBEsol_born_charge_along_a_b_c_e": [6.28, 5.71, 5.47]}, "Mg": {"mean_bond_A": 1.987, "shortest_bond_A": 1.939, "coordination": 4.9, "largest_shift_A": 0.12, "mean_PBEsol_born_charge_along_a_b_c_e": [2.41, 2.04, 2.37]}, "O": {"largest_shift_A": 1.23, "mean_PBEsol_born_charge_along_a_b_c_e": [-3.11, -2.82, -2.72]}}, "framework's_bonds": {"ideal": 69, "lost": 1, "new": 0}, "cations_on_the_sites_beside_each_anion_vacancy": ["Mg Ti Ti"], "valence_edge": {"over_the_mean_potential_at_the_oxygen_cores_eV": 122.19, "elements'_shares": {"O": 0.97}}, "conduction_edge": {"over_the_mean_potential_at_the_oxygen_cores_eV": 125.18, "elements'_shares": {"Ti": 0.94, "O": 0.06}}}, "changes": {"from": "anatase TiO₂, stress-free", "1000 over the mean static permittivity": {"r²SCAN+rVV10": 7.4, "PBEsol": 6.9, "LDA": 8.3, "methods_agree_on_the_sign": "yes"}, "the permittivity between fields of ±1 MV/cm along the most polarisable axis": {"r²SCAN+rVV10": -15.5, "PBEsol": -17.4, "LDA": -14.5, "methods_agree_on_the_sign": "yes"}, "the gap, in eV": {"r²SCAN+rVV10": 0.45, "PBEsol": 0.45, "LDA": 0.48, "HSE06": 0.47, "dielectric-dependent hybrid": 0.65, "methods_agree_on_the_sign": "yes"}}, "r²SCAN+rVV10_structure": {"cell_A": [[7.481, -0.011, -0.005], [1.859, 5.746, 4.892], [1.875, -5.714, 4.847]], "fractional_positions": {"Ti": "0.9967 0.3404 0.6684; 0.9984 0.0036 0.9974; 0.9906 0.6759 0.3450; 0.5072 0.3448 0.6317; 0.3712 0.0889 0.4068; 0.5013 0.6778 0.3329; 0.3634 0.4169 0.1187; 0.3686 0.7910 0.7440; 0.8806 0.0813 0.4084; 0.8765 0.4174 0.0818; 0.8694 0.7521 0.7564", "Mg": "0.5058 0.9828 0.0041", "O": "0.1041 0.1264 0.4558; 0.0954 0.4693 0.1367; 0.4390 0.3749 0.8744; 0.2719 0.2937 0.6090; 0.6050 0.1292 0.4502; 0.4003 0.2049 0.1954; 0.3944 0.8922 0.5448; 0.2663 0.6302 0.3022; 0.2672 0.9851 0.9357; 0.4669 0.5628 0.5615; 0.5993 0.4707 0.1402; 0.1113 0.7761 0.8082; 0.4730 0.8756 0.2225; 0.8976 0.5401 0.8754; 0.7769 0.2923 0.6093; 0.9718 0.2199 0.8760; 0.8974 0.2077 0.2023; 0.8929 0.8773 0.5428; 0.7683 0.6299 0.2987; 0.7812 0.9651 0.9343; 0.9771 0.5481 0.5464; 0.6034 0.7661 0.7992; 0.9804 0.8808 0.2084"}}, "run_times": ["a search with the learned potential PET-MAD (35 atoms): 141 s on 16 vCPUs (Intel Xeon).", "a search with the learned potential PET-MAD (35 atoms): 310 s on 32 vCPUs (AMD EPYC).", "PBEsol relaxation in VASP, 7 runs (35 atoms): 350 to 1,282 s each on 32 vCPUs (AMD EPYC, Intel Xeon).", "PBEsol forces on displaced atoms in VASP, 17 runs (35 atoms): 1,086 to 5,025 s each on 32 vCPUs (AMD EPYC, Intel Xeon).", "r²SCAN+rVV10 relaxation in VASP (35 atoms): 1,337 s on 32 vCPUs (AMD EPYC).", "PBEsol permittivity and Born charges by perturbation theory in VASP, 2 runs (35 atoms): 1,935 to 2,420 s each on 32 vCPUs (AMD EPYC, Intel Xeon).", "r²SCAN+rVV10 forces on displaced atoms in VASP, 11 runs (35 atoms): 715 to 2,096 s each on 32 vCPUs (AMD EPYC, Intel Xeon).", "forces on displaced atoms in VASP, with no result as it passed its time limit: 9,004 s on 32 vCPUs (Intel Xeon).", "r²SCAN+rVV10 relaxation under constant forces in VASP, 2 runs (35 atoms): 1,687 to 1,720 s each on 32 vCPUs (AMD EPYC).", "r²SCAN+rVV10 levels on a fine mesh in VASP (35 atoms): 656 s on 32 vCPUs (AMD EPYC).", "PBEsol relaxation under constant forces in VASP, 2 runs (35 atoms): 399 to 426 s each on 32 vCPUs (AMD EPYC).", "PBEsol levels on a fine mesh in VASP, 2 runs (35 atoms): 436 to 439 s each on 32 vCPUs (AMD EPYC).", "LDA relaxation in VASP (35 atoms): 741 s on 32 vCPUs (AMD EPYC).", "LDA forces on displaced atoms in VASP, 5 runs (35 atoms): 1,176 to 2,138 s each on 32 vCPUs (AMD EPYC).", "LDA permittivity and Born charges by perturbation theory in VASP (35 atoms): 1,581 s on 32 vCPUs (AMD EPYC).", "LDA relaxation under constant forces in VASP, 2 runs (35 atoms): 462 to 487 s each on 32 vCPUs (AMD EPYC).", "LDA levels on a fine mesh in VASP (35 atoms): 535 s on 32 vCPUs (AMD EPYC).", "HSE06 single point in VASP (35 atoms): 778 s on 32 vCPUs (AMD EPYC).", "dielectric-dependent hybrid single point in VASP (35 atoms): 597 s on 32 vCPUs (AMD EPYC)."]}